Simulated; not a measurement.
{"formula": "Ba3CdIrO6", "space_group": "R-3c", "property": "relaxed structure and formation energy", "method": {"name": "r²SCAN", "program": "Our DFT code, and our DFT code for spin–orbit coupling, in r²SCAN's locally collinear form", "known_error": "On oxides and halides in our tests, it missed measured formation enthalpies by 0.07 eV per atom and volumes by 1% on average. Its competing phases and elements may have used any of our builds. Put on one zero, their energies agreed within 0.13 meV per atom in nine of ten, but about one magnetic run in fifty ended in another state."}, "notes": ["A learned potential took the relaxation's first steps, and DFT finished it. No distortion of lower symmetry was looked for, except any that an order of spins or orbitals brings, so the crystal may be unstable against one.", "The values with spin–orbit coupling rest on a further run, with no atom moved and the spins started along c. All the others leave it out. In our tests on six compounds, our DFT code and VASP differed by 0.01 eV per atom on average in the coupling's effect on the formation energy.", "The hull is built from a list of measured and predicted phases of these elements, in the same method. Most of those were relaxed by a learned potential and then loosely by DFT, which in a few left the potential's cell as it was.", "In our tests the cohesive energies of 22 transition metals missed by 0.4 eV per atom on average, and a compound carries its elements' errors in proportion.", "The formation energy is relative to bcc Ba, hcp Cd, fcc Ir and O₂ molecules.", "Our list of phases has no other structure of this formula, so none was compared.", "Its two gaps alone don't show whether spin–orbit coupling has inverted the bands.", "The magnetic orders were compared without spin–orbit coupling, which is strong on Ir, and can change which is lowest.", "r²SCAN can choose the wrong magnetic order, or give one to a crystal that really has none."], "caution": "Some of these results are doubtful; see the notes after them.", "structure": {"cell": {"a": 10.135, "c": 11.968}, "sites": [["Ba", "18e", 0.3603, 0, 0.25], ["Cd", "6a", 0, 0, 0.25], ["Ir", "6b", 0, 0, 0], ["O", "36f", 0.0162, 0.1658, 0.3945]], "relaxed_in": "r²SCAN", "before_relaxation": {"source": "a guess, made by putting other elements into another crystal's structure, and relaxing or resizing it with learned potentials", "space_group": "R-3c", "cell": {"a": 10.121, "c": 11.982}, "sites": [["Ba", "18e", 0.3596, 0, 0.25], ["Cd", "6a", 0, 0, 0.25], ["Ir", "6b", 0, 0, 0], ["O", "36f", 0.016, 0.1655, 0.3948]]}}, "values": {"formation_energy_eV_per_atom": -2.16, "energy_above_hull_meV_per_atom": 0, "cohesive_energy_eV_per_atom": 5.01, "band_gap_eV": 0.08, "gap_is_direct": false, "least_direct_gap_eV": 0.25, "density_g_per_cm3": 7.6, "volume_Å3_per_atom": 16.13, "magnetic_order": "ferromagnetic", "kind_of_order_is_decided_in_this_method": false, "net_moment_μB_per_formula_unit": 1.0, "formation_energy_with_spin_orbit_eV_per_atom": -2.176, "band_gap_with_spin_orbit_eV": 0.31, "dimensions_of_bonding": 3, "is_polar": false, "nearest_neighbours_Å": {"Ir–O": 2.04, "Cd–O": 2.36, "Ba–O": 2.69}, "neighbours": {"Ba": "8 O (2 at 2.69, 4 at 2.80 and 2 at 2.85 Å)", "Cd": "6 O at 2.36 Å [distorted CdO₆ trigonal prism]", "Ir": "6 O at 2.04 Å [IrO₆ octahedron, angles 86 to 94°]", "O": "1 Ir at 2.04 Å, 1 Cd at 2.36 Å (Ir–O–Cd 85°) and 4 Ba (1 at 2.69, 2 at 2.80 and 1 at 2.85 Å)"}, "shortest_distances_of_other_pairs_Å": {"Cd–Ir": 2.99, "Ba–Ir": 3.4, "Ba–Cd": 3.65, "Ba–Ba": 3.81}, "lowest_mixture_of_other_formulas": [{"formula": "Ba5Ir2O9", "space_group": "P321", "share_of_atoms": 0.727, "formation_energy_eV_per_atom": -2.23, "structure_is_by_analogy": true}, {"formula": "BaCdO2", "space_group": "Pnma", "share_of_atoms": 0.182, "formation_energy_eV_per_atom": -2.054, "structure_is_from": "the Materials Project"}, {"formula": "CdO", "space_group": "Fm-3m", "share_of_atoms": 0.091, "formation_energy_eV_per_atom": -1.257, "structure_is_from": "the Materials Project"}], "energy_above_that_mixture_meV_per_atom": -51}, "notes_on_the_results": {"notes": ["Through its 8 O, Ba shares faces with 4 Ba and 2 Ir, edges with 4 Ba and 3 Cd, and corners with 4 Ba, 2 Cd and 2 Ir. Through its 6 O, Cd shares faces with 2 Ir, edges with 9 Ba, and corners with 6 Ba. Through its 6 O, Ir shares faces with 6 Ba and 2 Cd, and corners with 6 Ba.", "The relaxed crystal is itself among the listed phases, one built by analogy with a form of Sr₃CdIrO₆.", "The magnetic order is undecided, since the lowest states are too close to rank with confidence.", "A distortion to a lower symmetry strains the crystal by up to 0.8% and shifts atoms by up to 0.04 Å, which is averaged out in the structure that is given. Before that averaging, Ir has 6 O (2 at 2.02, 2 at 2.03 and 2 at 2.08 Å).", "The band gap is indirect, from the zone-boundary point k = (0.5, 0.5, 0) to a point near k = (0.09, 0.01, 0.52). Both edges of the gap belong to the minority spin. The least direct gap within one spin lies at Γ. Here k is in the reciprocal axes of the conventional cell.", "Without a U, the gap in r²SCAN of a compound with moments on an open d shell can be several times too narrow.", "Spin–orbit coupling takes its largest spin moment from 0.46 to 0.13 μB.", "The two runs' gaps are 0.31 eV with the coupling and 0.09 eV without it. The gap with the coupling is given as it stands, so its difference from the ground state's own gap includes the change of PAW data. With the coupling, single spins ended up to 63° from their starting order and axis, so its changes include that.", "With spin–orbit coupling, Ir's spin density can point many ways within each atom, and r²SCAN has no unique form for that. The run with it takes the locally collinear form, which follows the spin's direction at each point. The gap and Ir's spin can depend strongly on that choice, and on the code. The projected form, which is our DFT code's default and takes only the spin along one axis, tends to give narrower gaps, and the multicollinear form wider ones. None is known to be the most accurate. We haven't tested this form's energies or densities of states against another code."]}, "run_times": {"relaxation_and_ground_state": ["The learned potential PET-MAD, first guess at the structure, which DFT may not use (22 atoms): 11 s on 4 vCPUs (AMD EPYC).", "Our DFT code, r²SCAN single point, 4 runs (22 atoms): from 20 s (54 k-points, light settings) to 45 s (4×4×4 k-mesh, spin-polarised, light settings) on 4 vCPUs (Intel Xeon), summing to 2.4 min.", "Our DFT code, r²SCAN single point, 20 runs (spin-polarised): from 13 s (22 atoms, 48 k-points, light settings) to 2.3 min (88 atoms, 32 k-points) on 16 vCPUs, summing to 16 min.", "Our DFT code, r²SCAN relaxation, 8 runs (spin-polarised): from 13 s (22 atoms, 120 k-points, 2 steps) to 15 min (88 atoms, 16 k-points, 10 steps) on 16 vCPUs, summing to 27 min.", "Our DFT code, r²SCAN single point (22 atoms, 54 k-points, spin-polarised, light settings): 22 s on 16 vCPUs (Intel Xeon).", "Our DFT code, r²SCAN single point with band energies, 3 runs (22 atoms, 250 k-points, spin-polarised): from 24 s (bands at 15 k-points) to 84 s (bands at 189 k-points) on 16 vCPUs, summing to 2.9 min.", "Our DFT code, r²SCAN single point with band energies (22 atoms, 96 k-points, bands at 16 k-points, spin-polarised): 50 s on 16 vCPUs (Intel Xeon).", "Our DFT code, r²SCAN+SOC single point with band energies (22 atoms, 96 k-points, bands at 16 k-points, with a search for the band edges over many further k-points): 3.3 min on 16 vCPUs (Intel Xeon).", "Together these used 14 vCPU-hours."]}}